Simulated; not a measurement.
{"formula": "Cs2YbFe(CN)6", "space_group": "Fm-3m", "property": "Mössbauer parameters", "of": {"nucleus": "57Fe"}, "method": {"name": "r²SCAN", "program": "dft", "known_error": "In our tests its isomer shifts missed 37 measured ones by 0.07 mm/s on average, and its splittings were typically a quarter off, but far more in FeSi, FeP and FeSe and where d orbitals are nearly degenerate."}, "notes": ["The parameters are for atoms at rest. Velocities are for the γ ray of 14.41 keV.", "The isomer shift is against α-iron, at room temperature, from the density at the nucleus by a straight line that is fitted to the measured shifts of 37 sites.", "The values leave out spin–orbit coupling.", "The remaining notes are on the crystal's structure and ground state.", "r²SCAN binds trivalent Yb too weakly, by about 0.6 eV for each Yb atom beyond its usual error, and divalent YbCl₂ by 0.4, in our tests against measurement.", "r²SCAN puts ytterbium's filled 4f states too high, so the real gap may be much wider than r²SCAN's.", "With spin–orbit coupling a gap in r²SCAN is usually too narrow, so it needn't be nearer the real one than the gap without."], "structure": {"cell": {"a": 10.825}, "sites": [["Cs", "8c", 0.25, 0.25, 0.25], ["Yb", "4a", 0, 0, 0], ["Fe", "4b", 0.5, 0.5, 0.5], ["C", "24e", 0.327, 0, 0], ["N", "24e", 0.2188, 0, 0]], "relaxed_in": "r²SCAN", "starting_structure": "a calculated one from the Open Quantum Materials Database"}, "values": {"sites": {"Fe": {"isomer_shift_mm_per_s": -0.2, "quadrupole_splitting_mm_per_s": 0}}}, "ground_state": {"method": "r²SCAN", "program": "dft", "energy_above_hull_meV_per_atom": 0, "magnetic_order": "none"}, "notes_on_the_results": {"notes": ["By Löwdin's projections, Fe's d orbitals hold 6.82 electrons. These counts move charge from anions to cations, so they compare only between sites with like neighbours, and to about 0.03 electron."]}, "run_times": {"this_property": ["r²SCAN single point with electric field gradients (16 atoms, 5×5×5 k-mesh): 19 s on 4 vCPUs (Intel Xeon).", "r²SCAN single point (16 atoms, 5×5×5 k-mesh): 19 s on 4 vCPUs (Intel Xeon).", "Together these used 2.5 vCPU-minutes."]}}